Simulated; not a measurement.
{"material": "amorphous Ta₁O₁.₈₂N₀.₄₅ on Ge", "family": "amorphous insulators on silicon, germanium and other cubic channels", "design": {"channel": "Ge", "host": "Ta", "guest": null, "share": 0.3, "nitrogen": 0.2}, "what": "one periodic stack of amorphous Ta₁O₁.₈₂N₀.₄₅ and Ge(001), with two interfaces", "formula": "Ta38Ge88N20O81", "method": "A stack is periodic, with two abrupt interfaces on Ge(001), and has no native oxide, interlayer, hydrogen or fixed charge. The insulator has just enough extra anions to take the electrons of the faces' cut bonds. The insulator was melted and quenched between the faces by the learned potential PET-MAD, with every mass set to 25 u, under restraints that keep the channel whole, its back bonds free of anions, the anions apart and the film unpolarised. Then r²SCAN relaxed it for up to about eight steps at one k-point, with the channel's inner planes held, and lined up the two sides by the potentials at their atoms. The insulator's edges are medians over 6 cells of the glass alone, which PET-MAD quenched and r²SCAN relaxed. They are from PBE0 with 1/ε∞ of exact exchange, in one snapshot of PET-MAD's zero-point and 300 K vibrations. The channel's edges are HSE06's at r²SCAN's lattice, with the valence edge raised as spin–orbit coupling raises r²SCAN's. The code is our DFT code, but for the channel's lattice and spin–orbit shift and the glass's ε∞, which are VASP's.", "check_against_measurements": {"summary": "This method failed its check, against internal photoemission from one group on 12 channels and photoemission from seven groups on silicon. Between channels, a change in the insulator's conduction edge over the channel's valence edge was 0.68 eV off (root mean square), where 0.5 was allowed and predicting no change gives 0.70. A change of insulator was 0.69 eV off for electrons, against 0.64, and 0.87 for holes, against 0.92. Without silica, both were about twice as far off as predicting no change. Against internal photoemission, the conduction edges of insulators other than silica lay 0.5 eV too low on silicon, on average, and 0.5 eV too high on germanium. Barriers for holes were 0.7 eV too high on average, and Al₂O₃'s and HfO₂'s on silicon 0.9 to 2.3 eV too high. Nine of the alloy channels weren't compared, SiGe among them. The channel's gap, which the barrier for electrons subtracts, is unchecked, as are the density, the permittivity and the bonds.", "properties": {}}, "caveats": ["The potential feels no long-range field, and it sets where the ions near the interface end up, and so the interface's dipole. Melting eight pairs again in r²SCAN moved their mean barriers by up to 0.7 eV, and the standard errors leave that out.", "A stack has a gap if r²SCAN gives it over 0.3 eV at its one k-point. The others are averaged in, and the mean is unsound if they are the majority.", "By our own rule, a cell is partly crystallised if its cations' strongest Bragg peak is over half a perfect crystal's. Glassy ones have 0.15 to 0.4 of it, and some lie between.", "The hybrid's gaps of these glasses can miss those of real films by about 2 eV either way. Silica's is 9.9 eV against a measured 8.9 (Afanas'ev and Stesmans, 2000)."], "this_stack": {"electron_barrier_ev": 0.876, "hole_barrier_ev": 2.681, "r2scan_gap_at_one_k_point_ev": 0.702}, "mean_of_all_stacks": {"electron_barrier_ev": 1.227, "hole_barrier_ev": 2.331, "percent_with_a_gap": 100.0}, "partly_crystallised": false, "strongest_bragg_peak_of_the_cations": 0.219, "mean_atom_of_the_channel_faces": {"bonds_to_insulator_anions": 2.125, "bonds_to_insulator_cations": 0.062, "bonds_along_the_face": 0.0, "share_with_under_four_bonds": 0.0}, "largest_force_left_ev_angstrom": 0.118, "quench_ps": 13.8, "structure_from_learned_potential": {"lattice_angstrom": [[11.361, 0.0, 0.0], [0.0, 11.361, 0.0], [0.0, 0.0, 32.128]], "sites_fractional": [["Ge", 0.0296, 0.0254, 0.4383], ["Ge", 0.2264, 0.2436, 0.4308], ["Ge", 0.9832, 0.496, 0.442], ["Ge", 0.2864, 0.7812, 0.4369], ["Ge", 0.482, 0.9977, 0.4422], ["Ge", 0.8023, 0.263, 0.4504], ["Ge", 0.504, 0.5159, 0.4499], ["Ge", 0.7167, 0.7298, 0.4538], ["Ge", 0.1201, 0.3926, 0.3929], ["Ge", 0.3723, 0.1239, 0.3943], ["Ge", 0.1342, 0.8793, 0.3958], ["Ge", 0.386, 0.6273, 0.3972], ["Ge", 0.6288, 0.3684, 0.4093], ["Ge", 0.8773, 0.1263, 0.3964], ["Ge", 0.6261, 0.8786, 0.403], ["Ge", 0.8621, 0.6329, 0.4026], ["Ge", 0.0002, 0.2535, 0.3523], ["Ge", 0.251, 0.0012, 0.3506], ["Ge", 0.9974, 0.7505, 0.3566], ["Ge", 0.2568, 0.5078, 0.3529], ["Ge", 0.5057, 0.2545, 0.3569], ["Ge", 0.7498, 0.9982, 0.3555], ["Ge", 0.5085, 0.7545, 0.3544], ["Ge", 0.7448, 0.4969, 0.3579], ["Ge", 0.125, 0.125, 0.3094], ["Ge", 0.375, 0.375, 0.3094], ["Ge", 0.125, 0.625, 0.3094], ["Ge", 0.375, 0.875, 0.3094], ["Ge", 0.625, 0.125, 0.3094], ["Ge", 0.875, 0.375, 0.3094], ["Ge", 0.625, 0.625, 0.3094], ["Ge", 0.875, 0.875, 0.3094], ["Ge", 0.0, 0.0, 0.2652], ["Ge", 0.25, 0.25, 0.2652], ["Ge", 0.0, 0.5, 0.2652], ["Ge", 0.25, 0.75, 0.2652], ["Ge", 0.5, 0.0, 0.2652], ["Ge", 0.75, 0.25, 0.2652], ["Ge", 0.5, 0.5, 0.2652], ["Ge", 0.75, 0.75, 0.2652], ["Ge", 0.125, 0.375, 0.221], ["Ge", 0.375, 0.125, 0.221], ["Ge", 0.125, 0.875, 0.221], ["Ge", 0.375, 0.625, 0.221], ["Ge", 0.625, 0.375, 0.221], ["Ge", 0.875, 0.125, 0.221], ["Ge", 0.625, 0.875, 0.221], ["Ge", 0.875, 0.625, 0.221], ["Ge", 0.0, 0.25, 0.1768], ["Ge", 0.25, 0.0, 0.1768], ["Ge", 0.0, 0.75, 0.1768], ["Ge", 0.25, 0.5, 0.1768], ["Ge", 0.5, 0.25, 0.1768], ["Ge", 0.75, 0.0, 0.1768], ["Ge", 0.5, 0.75, 0.1768], ["Ge", 0.75, 0.5, 0.1768], ["Ge", 0.125, 0.125, 0.1326], ["Ge", 0.375, 0.375, 0.1326], ["Ge", 0.125, 0.625, 0.1326], ["Ge", 0.375, 0.875, 0.1326], ["Ge", 0.625, 0.125, 0.1326], ["Ge", 0.875, 0.375, 0.1326], ["Ge", 0.625, 0.625, 0.1326], ["Ge", 0.875, 0.875, 0.1326], ["Ge", 0.9978, 0.9976, 0.0864], ["Ge", 0.2559, 0.2426, 0.0883], ["Ge", 0.0008, 0.5004, 0.0894], ["Ge", 0.2525, 0.749, 0.0898], ["Ge", 0.503, 0.9964, 0.0858], ["Ge", 0.7484, 0.2475, 0.0903], ["Ge", 0.5066, 0.4926, 0.0862], ["Ge", 0.7465, 0.752, 0.0862], ["Ge", 0.1289, 0.3701, 0.0487], ["Ge", 0.3814, 0.1247, 0.0414], ["Ge", 0.1385, 0.8806, 0.0455], ["Ge", 0.3738, 0.6224, 0.0458], ["Ge", 0.655, 0.3831, 0.0428], ["Ge", 0.8518, 0.1086, 0.0442], ["Ge", 0.6284, 0.8754, 0.0372], ["Ge", 0.8924, 0.6424, 0.0463], ["Ge", 0.9747, 0.2569, 0.0145], ["Ge", 0.2681, 0.9855, 0.9954], ["Ge", 0.0501, 0.7345, 0.0003], ["Ge", 0.2321, 0.5096, 0.0034], ["Ge", 0.5394, 0.2307, 0.0039], ["Ge", 0.7238, 0.0153, 0.9837], ["Ge", 0.4697, 0.7674, 0.0002], ["Ge", 0.8178, 0.5059, 0.9918], ["O", 0.2781, 0.2307, 0.794], ["Ta", 0.3366, 0.6115, 0.5995], ["O", 0.1506, 0.6032, 0.7248], ["O", 0.407, 0.9157, 0.7372], ["N", 0.6679, 0.8191, 0.6031], ["O", 0.7542, 0.7686, 0.506], ["Ta", 0.4087, 0.8703, 0.8377], ["Ta", 0.5464, 0.3613, 0.5925], ["N", 0.5639, 0.6146, 0.7326], ["O", 0.6908, 0.4888, 0.9578], ["O", 0.0544, 0.7208, 0.7984], ["O", 0.52, 0.4175, 0.6968], ["O", 0.3724, 0.0052, 0.5531], ["O", 0.0616, 0.79, 0.544], ["Ta", 0.8915, 0.3832, 0.918], ["O", 0.9129, 0.5314, 0.9457], ["Ta", 0.2973, 0.9298, 0.5988], ["O", 0.8089, 0.4568, 0.8739], ["N", 0.5997, 0.1143, 0.9668], ["O", 0.0344, 0.3183, 0.9061], ["O", 0.4951, 0.4762, 0.907], ["Ta", 0.6026, 0.5921, 0.9233], ["Ta", 0.2149, 0.7171, 0.6898], ["O", 0.1821, 0.1445, 0.8652], ["N", 0.1982, 0.0032, 0.9423], ["O", 0.8235, 0.9593, 0.8355], ["N", 0.7191, 0.6702, 0.672], ["O", 0.3086, 0.3882, 0.8657], ["O", 0.4073, 0.4481, 0.5814], ["O", 0.2796, 0.8791, 0.6591], ["O", 0.9173, 0.513, 0.6545], ["N", 0.7702, 0.9683, 0.9284], ["O", 0.4571, 0.3304, 0.9732], ["N", 0.5574, 0.8768, 0.8073], ["Ta", 0.9557, 0.8256, 0.821], ["O", 0.1716, 0.4744, 0.7951], ["Ta", 0.7873, 0.8012, 0.5638], ["O", 0.7397, 0.4802, 0.7142], ["O", 0.88, 0.178, 0.8317], ["N", 0.9156, 0.912, 0.7622], ["Ta", 0.1304, 0.6574, 0.5199], ["N", 0.6573, 0.8216, 0.7318], ["Ta", 0.7271, 0.1671, 0.7175], ["O", 0.8544, 0.179, 0.4947], ["O", 0.6962, 0.0489, 0.6732], ["O", 0.7291, 0.06, 0.7689], ["O", 0.1448, 0.9633, 0.588], ["O", 0.0344, 0.1321, 0.5455], ["Ta", 0.8911, 0.3876, 0.6908], ["O", 0.024, 0.8478, 0.8839], ["O", 0.8036, 0.2367, 0.9146], ["N", 0.2319, 0.6112, 0.6405], ["O", 0.3141, 0.9838, 0.812], ["O", 0.1471, 0.8447, 0.7245], ["Ta", 0.4804, 0.7656, 0.7521], ["O", 0.3933, 0.7293, 0.8025], ["O", 0.595, 0.2751, 0.5477], ["Ta", 0.9091, 0.0794, 0.785], ["Ta", 0.5912, 0.5528, 0.6687], ["Ta", 0.7847, 0.5885, 0.8364], ["O", 0.3086, 0.3336, 0.4657], ["O", 0.4477, 0.4279, 0.7864], ["Ta", 0.3004, 0.3858, 0.8097], ["O", 0.365, 0.7077, 0.7142], ["N", 0.0198, 0.0297, 0.6832], ["Ta", 0.7423, 0.6558, 0.7406], ["Ta", 0.9896, 0.8815, 0.7068], ["O", 0.2802, 0.4856, 0.9519], ["Ta", 0.0616, 0.1668, 0.7075], ["Ta", 0.5489, 0.076, 0.6419], ["O", 0.9109, 0.6572, 0.7254], ["O", 0.0489, 0.748, 0.6635], ["N", 0.9206, 0.3663, 0.4659], ["N", 0.109, 0.1598, 0.4592], ["Ta", 0.017, 0.9607, 0.5445], ["N", 0.5318, 0.0797, 0.4863], ["Ta", 0.1189, 0.1607, 0.9247], ["O", 0.5186, 0.9164, 0.6594], ["Ta", 0.1687, 0.8544, 0.9133], ["Ta", 0.6854, 0.8437, 0.6616], ["Ta", 0.1862, 0.0906, 0.8129], ["O", 0.3831, 0.8863, 0.4599], ["Ta", 0.5456, 0.0886, 0.9073], ["O", 0.3682, 0.0612, 0.6324], ["N", 0.8526, 0.8523, 0.6685], ["O", 0.4788, 0.1192, 0.698], ["O", 0.0195, 0.5723, 0.4893], ["O", 0.2306, 0.1161, 0.7115], ["O", 0.9486, 0.8105, 0.9658], ["O", 0.1375, 0.3528, 0.5198], ["O", 0.0462, 0.17, 0.977], ["O", 0.0947, 0.5842, 0.0025], ["N", 0.2275, 0.7112, 0.4812], ["O", 0.7349, 0.7158, 0.9399], ["O", 0.9817, 0.077, 0.9005], ["O", 0.9962, 0.9529, 0.4856], ["Ta", 0.8274, 0.0999, 0.8824], ["O", 0.5827, 0.0609, 0.5845], ["O", 0.6128, 0.6189, 0.4667], ["O", 0.248, 0.2544, 0.9384], ["O", 0.4767, 0.6228, 0.6361], ["O", 0.875, 0.3491, 0.9833], ["O", 0.2366, 0.548, 0.5502], ["O", 0.3283, 0.7715, 0.5812], ["O", 0.5018, 0.6918, 0.9529], ["O", 0.6419, 0.6341, 0.8685], ["O", 0.4733, 0.9487, 0.8868], ["O", 0.1639, 0.7485, 0.9553], ["Ta", 0.4886, 0.1237, 0.5386], ["O", 0.5202, 0.2476, 0.6309], ["O", 0.0171, 0.2842, 0.6692], ["Ta", 0.8479, 0.8134, 0.9207], ["O", 0.3775, 0.8798, 0.9796], ["O", 0.448, 0.2119, 0.9003], ["Ta", 0.8975, 0.6822, 0.652], ["O", 0.4334, 0.4875, 0.4988], ["N", 0.8886, 0.1772, 0.7334], ["O", 0.9271, 0.5424, 0.8115], ["O", 0.287, 0.808, 0.8764], ["O", 0.6552, 0.1142, 0.8669], ["N", 0.9754, 0.417, 0.7398], ["Ta", 0.3713, 0.3674, 0.9253], ["Ta", 0.3068, 0.3908, 0.5212], ["Ta", 0.0178, 0.2424, 0.502], ["N", 0.791, 0.7381, 0.7956], ["O", 0.6937, 0.5267, 0.7895], ["O", 0.366, 0.2487, 0.542], ["O", 0.6508, 0.4617, 0.6206], ["N", 0.8691, 0.9429, 0.5665], ["O", 0.8638, 0.7253, 0.8672], ["Ta", 0.7091, 0.892, 0.7849], ["O", 0.6428, 0.2781, 0.752], ["O", 0.7606, 0.2802, 0.6763], ["Ta", 0.3505, 0.0125, 0.6946], ["Ta", 0.0366, 0.5511, 0.7648], ["Ta", 0.5846, 0.4347, 0.7511], ["O", 0.056, 0.9809, 0.8183], ["O", 0.8802, 0.6851, 0.5936], ["O", 0.0714, 0.152, 0.7716]]}, "structure_after_r2scan": {"lattice_angstrom": [[11.361, 0.0, 0.0], [0.0, 11.361, 0.0], [0.0, 0.0, 32.128]], "sites_fractional": [["Ge", 0.0304, 0.0285, 0.4368], ["Ge", 0.2285, 0.2451, 0.4309], ["Ge", 0.9814, 0.4967, 0.4401], ["Ge", 0.2849, 0.7845, 0.4356], ["Ge", 0.4803, 0.9985, 0.4407], ["Ge", 0.8029, 0.2645, 0.4486], ["Ge", 0.5048, 0.5209, 0.4474], ["Ge", 0.718, 0.731, 0.451], ["Ge", 0.1239, 0.3953, 0.3938], ["Ge", 0.3712, 0.1257, 0.394], ["Ge", 0.134, 0.8826, 0.3953], ["Ge", 0.3843, 0.6312, 0.3966], ["Ge", 0.6276, 0.3697, 0.4095], ["Ge", 0.8772, 0.1279, 0.3959], ["Ge", 0.626, 0.8809, 0.4028], ["Ge", 0.8618, 0.6331, 0.4011], ["Ge", 0.0027, 0.2552, 0.3525], ["Ge", 0.2517, 0.0023, 0.3499], ["Ge", 0.9984, 0.7515, 0.3557], ["Ge", 0.2579, 0.5088, 0.3521], ["Ge", 0.5057, 0.255, 0.3561], ["Ge", 0.7506, 0.9991, 0.3545], ["Ge", 0.5091, 0.7555, 0.3537], ["Ge", 0.7439, 0.4967, 0.357], ["Ge", 0.125, 0.125, 0.3094], ["Ge", 0.375, 0.375, 0.3094], ["Ge", 0.125, 0.625, 0.3094], ["Ge", 0.375, 0.875, 0.3094], ["Ge", 0.625, 0.125, 0.3094], ["Ge", 0.875, 0.375, 0.3094], ["Ge", 0.625, 0.625, 0.3094], ["Ge", 0.875, 0.875, 0.3094], ["Ge", 0.0, 0.0, 0.2652], ["Ge", 0.25, 0.25, 0.2652], ["Ge", 0.0, 0.5, 0.2652], ["Ge", 0.25, 0.75, 0.2652], ["Ge", 0.5, 0.0, 0.2652], ["Ge", 0.75, 0.25, 0.2652], ["Ge", 0.5, 0.5, 0.2652], ["Ge", 0.75, 0.75, 0.2652], ["Ge", 0.125, 0.375, 0.221], ["Ge", 0.375, 0.125, 0.221], ["Ge", 0.125, 0.875, 0.221], ["Ge", 0.375, 0.625, 0.221], ["Ge", 0.625, 0.375, 0.221], ["Ge", 0.875, 0.125, 0.221], ["Ge", 0.625, 0.875, 0.221], ["Ge", 0.875, 0.625, 0.221], ["Ge", 0.0, 0.25, 0.1768], ["Ge", 0.25, 0.0, 0.1768], ["Ge", 0.0, 0.75, 0.1768], ["Ge", 0.25, 0.5, 0.1768], ["Ge", 0.5, 0.25, 0.1768], ["Ge", 0.75, 0.0, 0.1768], ["Ge", 0.5, 0.75, 0.1768], ["Ge", 0.75, 0.5, 0.1768], ["Ge", 0.125, 0.125, 0.1326], ["Ge", 0.375, 0.375, 0.1326], ["Ge", 0.125, 0.625, 0.1326], ["Ge", 0.375, 0.875, 0.1326], ["Ge", 0.625, 0.125, 0.1326], ["Ge", 0.875, 0.375, 0.1326], ["Ge", 0.625, 0.625, 0.1326], ["Ge", 0.875, 0.875, 0.1326], ["Ge", 0.9963, 0.9981, 0.0869], ["Ge", 0.2535, 0.2445, 0.0885], ["Ge", 0.9993, 0.5015, 0.0895], ["Ge", 0.2512, 0.7498, 0.0897], ["Ge", 0.5009, 0.9977, 0.0856], ["Ge", 0.7469, 0.2479, 0.0901], ["Ge", 0.5053, 0.4943, 0.0865], ["Ge", 0.7462, 0.7524, 0.0864], ["Ge", 0.1258, 0.3713, 0.048], ["Ge", 0.3764, 0.1253, 0.041], ["Ge", 0.1339, 0.8801, 0.045], ["Ge", 0.3716, 0.6223, 0.0451], ["Ge", 0.648, 0.3803, 0.0424], ["Ge", 0.8491, 0.1073, 0.0439], ["Ge", 0.6251, 0.8742, 0.0369], ["Ge", 0.8851, 0.6377, 0.0453], ["Ge", 0.9712, 0.2563, 0.0153], ["Ge", 0.2647, 0.9843, 0.9955], ["Ge", 0.042, 0.7316, 0.0022], ["Ge", 0.2273, 0.5127, 0.0035], ["Ge", 0.5326, 0.2307, 0.0037], ["Ge", 0.7169, 0.015, 0.9833], ["Ge", 0.4655, 0.7691, 0.0003], ["Ge", 0.8038, 0.4956, 0.9948], ["O", 0.2685, 0.2343, 0.7939], ["Ta", 0.3336, 0.6215, 0.5969], ["O", 0.1416, 0.6091, 0.7227], ["O", 0.4037, 0.9181, 0.7352], ["N", 0.666, 0.82, 0.6], ["O", 0.7577, 0.7708, 0.5033], ["Ta", 0.398, 0.8695, 0.8375], ["Ta", 0.5369, 0.3608, 0.5881], ["N", 0.5561, 0.616, 0.7313], ["O", 0.684, 0.4866, 0.9565], ["O", 0.046, 0.724, 0.7964], ["O", 0.5132, 0.4187, 0.6959], ["O", 0.3713, 0.0181, 0.5529], ["O", 0.054, 0.7924, 0.5426], ["Ta", 0.8859, 0.3863, 0.919], ["O", 0.9037, 0.5285, 0.9488], ["Ta", 0.2978, 0.9361, 0.5974], ["O", 0.8079, 0.4613, 0.8735], ["N", 0.5933, 0.1143, 0.966], ["O", 0.0284, 0.3209, 0.9072], ["O", 0.4894, 0.4809, 0.9057], ["Ta", 0.5996, 0.5943, 0.9229], ["Ta", 0.2075, 0.7227, 0.6879], ["O", 0.1738, 0.1456, 0.8645], ["N", 0.1945, 0.0046, 0.942], ["O", 0.8171, 0.9589, 0.8346], ["N", 0.7114, 0.6701, 0.6699], ["O", 0.301, 0.3932, 0.8654], ["O", 0.403, 0.4604, 0.5792], ["O", 0.276, 0.8851, 0.6579], ["O", 0.9105, 0.5139, 0.6534], ["N", 0.7683, 0.9675, 0.9286], ["O", 0.4538, 0.3313, 0.9719], ["N", 0.5496, 0.8732, 0.8078], ["Ta", 0.95, 0.8287, 0.8206], ["O", 0.1678, 0.4779, 0.7929], ["Ta", 0.7885, 0.8012, 0.5611], ["O", 0.731, 0.4833, 0.7124], ["O", 0.8734, 0.177, 0.8316], ["N", 0.9089, 0.9153, 0.7614], ["Ta", 0.123, 0.6603, 0.5177], ["N", 0.6483, 0.8224, 0.7315], ["Ta", 0.7177, 0.1695, 0.7173], ["O", 0.8553, 0.1802, 0.4931], ["O", 0.6899, 0.0531, 0.6723], ["O", 0.721, 0.0609, 0.7681], ["O", 0.1454, 0.9644, 0.5855], ["O", 0.0317, 0.1349, 0.5445], ["Ta", 0.8836, 0.3887, 0.6896], ["O", 0.0173, 0.8477, 0.884], ["O", 0.7979, 0.2383, 0.9147], ["N", 0.2253, 0.6251, 0.6373], ["O", 0.305, 0.9844, 0.8114], ["O", 0.1398, 0.8519, 0.7224], ["Ta", 0.4725, 0.766, 0.7508], ["O", 0.3799, 0.7338, 0.8001], ["O", 0.6058, 0.2756, 0.5463], ["Ta", 0.9014, 0.0809, 0.7845], ["Ta", 0.5847, 0.5507, 0.6665], ["Ta", 0.7804, 0.5905, 0.8356], ["O", 0.3161, 0.325, 0.4676], ["O", 0.4419, 0.4301, 0.7857], ["Ta", 0.2953, 0.3887, 0.8094], ["O", 0.3575, 0.7112, 0.7121], ["N", 0.0128, 0.0304, 0.6803], ["Ta", 0.7361, 0.6576, 0.7397], ["Ta", 0.9809, 0.885, 0.7057], ["O", 0.277, 0.4883, 0.9519], ["Ta", 0.0519, 0.1665, 0.7062], ["Ta", 0.5452, 0.0818, 0.6405], ["O", 0.9006, 0.6618, 0.723], ["O", 0.0392, 0.7524, 0.6629], ["N", 0.9211, 0.3664, 0.4641], ["N", 0.1097, 0.1614, 0.459], ["Ta", 0.0138, 0.9646, 0.5429], ["N", 0.5316, 0.0804, 0.4852], ["Ta", 0.1151, 0.1633, 0.9249], ["O", 0.5151, 0.9188, 0.6555], ["Ta", 0.1634, 0.8547, 0.9139], ["Ta", 0.6765, 0.8426, 0.6581], ["Ta", 0.1793, 0.0932, 0.8121], ["O", 0.3821, 0.8876, 0.4593], ["Ta", 0.5366, 0.0921, 0.9069], ["O", 0.3649, 0.0671, 0.6324], ["N", 0.8431, 0.8527, 0.6675], ["O", 0.4754, 0.1216, 0.6974], ["O", 0.0119, 0.5751, 0.4876], ["O", 0.2223, 0.1187, 0.7109], ["O", 0.9454, 0.8082, 0.9654], ["O", 0.1406, 0.3561, 0.5176], ["O", 0.0451, 0.1724, 0.9773], ["O", 0.09, 0.5831, 0.999], ["N", 0.2193, 0.7147, 0.479], ["O", 0.7325, 0.7149, 0.938], ["O", 0.9766, 0.0796, 0.901], ["O", 0.9959, 0.9553, 0.4843], ["Ta", 0.8219, 0.102, 0.8831], ["O", 0.5852, 0.0627, 0.584], ["O", 0.6133, 0.6221, 0.4649], ["O", 0.2446, 0.2567, 0.9371], ["O", 0.4711, 0.6251, 0.6353], ["O", 0.8678, 0.3434, 0.9838], ["O", 0.2342, 0.5564, 0.5482], ["O", 0.338, 0.7809, 0.5788], ["O", 0.4996, 0.6935, 0.9527], ["O", 0.6376, 0.6324, 0.8671], ["O", 0.4633, 0.9544, 0.885], ["O", 0.163, 0.7539, 0.9565], ["Ta", 0.4944, 0.1277, 0.5374], ["O", 0.5108, 0.2506, 0.628], ["O", 0.0075, 0.2847, 0.6682], ["Ta", 0.847, 0.814, 0.9201], ["O", 0.3771, 0.8833, 0.979], ["O", 0.4447, 0.2185, 0.8987], ["Ta", 0.8902, 0.6828, 0.6508], ["O", 0.4298, 0.4953, 0.4961], ["N", 0.8805, 0.1793, 0.7327], ["O", 0.9234, 0.5428, 0.8101], ["O", 0.2819, 0.8063, 0.8768], ["O", 0.6507, 0.1139, 0.8678], ["N", 0.9683, 0.4218, 0.7383], ["Ta", 0.3675, 0.3723, 0.9245], ["Ta", 0.3086, 0.3979, 0.5205], ["Ta", 0.0176, 0.2455, 0.5007], ["N", 0.7851, 0.7405, 0.7943], ["O", 0.6914, 0.5303, 0.7875], ["O", 0.3815, 0.2634, 0.5455], ["O", 0.6392, 0.46, 0.6181], ["N", 0.8657, 0.9449, 0.5653], ["O", 0.8598, 0.7257, 0.8654], ["Ta", 0.6994, 0.8927, 0.7845], ["O", 0.6371, 0.2828, 0.752], ["O", 0.7512, 0.2821, 0.676], ["Ta", 0.3443, 0.0178, 0.6938], ["Ta", 0.034, 0.5521, 0.7646], ["Ta", 0.5773, 0.4386, 0.7501], ["O", 0.0479, 0.9834, 0.8182], ["O", 0.8784, 0.6853, 0.5924], ["O", 0.0628, 0.1514, 0.7702]]}, "definitions": "The barrier for holes is the channel's valence edge less the insulator's, and that for electrons is the insulator's conduction edge less the channel's. By our own rule, the glass's valence edge passes over one filled level for every 20 anions, which in oxides usually puts it 0.2 to 0.7 eV under the highest, and with nitrogen can put it further. Its conduction edge passes over up to as many empty levels that are spread over fewer than ten atoms.", "run_times": ["r²SCAN and HSE06 on the channel's crystal in our DFT code (8 atoms): 44 s on 16 vCPUs (Intel Xeon).", "melt, quench and vibrations of the glass with PET-MAD, 6 runs (98 atoms): 875 to 1,927 s each on 4 vCPUs (AMD EPYC, Intel Xeon).", "r²SCAN relaxation of the glass in our DFT code, 6 runs (98 atoms): 231 to 606 s each on 16 vCPUs (AMD EPYC, Intel Xeon).", "levels of the glass in our DFT code, once with HSE06 and twice with dielectric-dependent PBE0, 6 runs (98 atoms): 158 to 317 s each on 16 vCPUs (AMD EPYC).", "melt and quench of the insulator on the channel with PET-MAD, 10 runs (227 atoms): 676 to 1,811 s each on 16 vCPUs (AMD EPYC, Intel Xeon).", "r²SCAN relaxation of the stack in our DFT code, 10 runs (227 atoms): 217 to 669 s each on 16 vCPUs (AMD EPYC, Intel Xeon)."]}